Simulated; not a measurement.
{"material": "amorphous In₅₆Al₃₉Si₅ oxide", "family": "amorphous oxide semiconductors", "design": {"base": "In", "second": "Al", "second_percent": 39, "third": "Si", "third_percent": 5, "fourth": null, "fourth_percent": 0}, "nominal_atomic_percent": {"Al": 15.45, "In": 22.18, "O": 60.4, "Si": 1.98}, "method": "One cell of this glass, which learned potentials quenched from the melt and DFT then relaxed. One cell's values scatter about the glass's. Springs kept the hot anions from pairing. So fast a quench leaves more disorder than a real glass has, and the composition may really crystallise or unmix. VASP then calculated the cells in r²SCAN+rVV10 at one k-point, without spin. A cell counts as relaxed if no force is over 0.15 eV/Å. A learned potential proposes how the ions follow a strain or a field, and directions in which it slides are pinned. That can leave one cell's modulus a fifth too high. The moduli are Voigt's averages, an upper bound. Neighbours are counted within 1.32 times the cation's usual distance to its three nearest anions, and their means are over the cations. The mean bond length averages each kind of bond's median. The formation energy is from the elements' crystals and molecules, whose runs had their own cutoff and k-meshes, with no correction. The electrons' responses are plain r²SCAN's. The spectrum is of independent electrons on a finer mesh, with the empty bands raised by HSE06's shift. Tauc's line is fitted where α is 30,000 to 200,000 per cm, and no gap is given where it ends well below the cells' lowest transitions. The index is at 633 nm, from ε∞ in a finite field, with that spectrum's dispersion.", "check_against_measurements": {"summary": "Against measurements on dense films and bulk glasses of oxides and oxynitrides, this method's mean error, and its root-mean-square error in a change, were: density 1% low and 5% (45 cases); Young's modulus 18% low and 21% (29 cases); index 1% high and 3% (34 cases); dielectric constant κ 3% low and 37% (76 cases); Tauc gap 13% low and 23% (31 cases, and 1 with no value). Over amorphous materials of all sorts, they were 1% high and 2% for 50 bond lengths, and 1% high and 13% for 53 coordination numbers. No formation energy or thermal conductivity was compared.", "properties": {"density": {"bar": "met", "least_change_taken_as_resolved": "12%"}, "Young's modulus": {"bar": "missed, with an error in a change of 21% (23% among films), against a bar of 11% and 64% for predicting no change", "least_change_taken_as_resolved": "26%"}, "refractive index": {"bar": "missed, with an error in a change of 4.1% among films, against a bar of 3.5% and 19% for predicting no change", "least_change_taken_as_resolved": "7%"}, "dielectric constant κ": {"bar": "missed, with an error in a change of 37% (45% among films), against a bar of 15% and 90% for predicting no change", "least_change_taken_as_resolved": "57%"}, "mean bond length": {"bar": "missed, with an error in a change of 2.7% among films, against a bar of 2% and 22% for predicting no change", "least_change_taken_as_resolved": "4%"}, "mean coordination number": {"bar": "missed, with an error in a change of 13% (15% among films), against a bar of 10% and 69% for predicting no change", "least_change_taken_as_resolved": "17%"}}}, "atoms_in_the_cell": {"Al": 16, "In": 22, "O": 61, "Si": 2}, "density_g_per_cm3": 5.325, "youngs_modulus_gpa": 127.703, "mean_coordination": 5.15, "mean_bond_length_angstrom": 2.017, "formation_energy_ev_per_atom": -2.412, "static_dielectric_constant": 12.263, "refractive_index": 1.899, "bulk_modulus_gpa": 118.339, "shear_modulus_gpa": 48.367, "electronic_dielectric_constant": 3.485, "hse06_gap_between_levels_at_gamma_ev": 3.178, "failures": [], "structure_from_the_learned_potential": {"cubic_cell_side_angstrom": 10.772, "positions_angstrom": {"Al": [[7.39, 10.643, 3.82], [9.01, 7.746, 9.053], [7.145, 6.779, 6.715], [9.986, 4.676, 2.681], [4.797, 4.854, 3.915], [0.355, 10.366, 8.179], [4.764, 6.788, 1.394], [2.317, 6.853, 0.187], [5.759, 4.051, 9.853], [9.561, 6.431, 4.823], [7.221, 2.087, 1.204], [2.884, 4.759, 8.544], [0.613, 10.012, 0.718], [8.398, 4.794, 8.627], [9.958, 7.446, 1.413], [0.165, 3.175, 8.718]], "In": [[2.03, 1.658, 10.367], [1.219, 2.468, 3.225], [10.579, 9.324, 3.67], [1.735, 4.698, 5.713], [7.607, 9.396, 1.032], [7.605, 3.282, 4.307], [5.593, 8.007, 9.501], [4.041, 9.81, 0.966], [8.384, 9.478, 6.652], [2.517, 1.654, 6.738], [5.386, 0.958, 9.386], [5.387, 4.093, 7.008], [10.44, 1.057, 5.605], [0.595, 6.552, 7.89], [3.729, 7.549, 6.292], [7.26, 5.43, 1.258], [5.764, 8.074, 3.988], [5.181, 10.302, 6.603], [3.689, 3.794, 1.108], [8.006, 1.801, 7.665], [2.772, 10.159, 3.743], [1.846, 6.667, 3.125]], "O": [[1.245, 10.645, 6.615], [5.788, 2.441, 0.173], [2.557, 6.212, 7.122], [3.835, 7.771, 10.749], [6.873, 0.077, 7.912], [7.394, 4.744, 10.028], [5.985, 9.907, 10.559], [3.162, 3.429, 9.826], [3.55, 1.294, 4.782], [3.316, 3.673, 6.905], [0.889, 4.757, 3.29], [9.087, 10.38, 4.683], [4.449, 0.423, 2.619], [7.537, 0.571, 2.101], [1.945, 6.041, 9.526], [7.359, 3.511, 2.251], [8.597, 2.047, 0.111], [0.17, 3.286, 10.47], [10.047, 7.283, 3.33], [4.357, 8.262, 2.445], [3.078, 5.888, 1.556], [1.095, 4.349, 7.879], [4.475, 3.219, 3.134], [5.683, 6.915, 5.766], [1.002, 1.617, 8.478], [5.671, 6.027, 2.898], [5.91, 4.179, 5.072], [3.303, 5.648, 4.478], [3.605, 0.391, 10.265], [10.018, 9.331, 1.667], [0.211, 0.972, 0.746], [8.968, 4.912, 4.119], [7.364, 5.151, 7.244], [5.211, 5.036, 0.541], [0.861, 9.883, 9.779], [6.264, 1.428, 4.216], [8.44, 7.435, 5.73], [4.26, 1.022, 7.579], [4.757, 5.157, 8.693], [4.627, 8.657, 7.833], [6.718, 9.767, 5.338], [7.422, 7.868, 8.181], [4.112, 9.191, 5.096], [2.069, 9.898, 1.7], [6.381, 7.34, 0.633], [10.181, 8.58, 7.963], [1.629, 8.415, 4.205], [9.559, 0.293, 7.507], [0.171, 6.126, 5.84], [9.544, 6.102, 8.816], [2.37, 2.361, 1.592], [8.626, 2.169, 5.676], [10.095, 2.947, 2.199], [9.331, 5.732, 1.426], [1.074, 2.707, 5.339], [6.263, 2.837, 8.438], [8.9, 8.041, 10.748], [0.825, 0.464, 3.84], [9.267, 3.319, 8.257], [0.929, 7.334, 1.122], [7.33, 8.98, 3.024]], "Si": [[4.712, 1.637, 3.67], [10.075, 2.307, 0.659]]}}, "structure_relaxed_by_dft": {"cubic_cell_side_angstrom": 10.755, "positions_angstrom": {"Al": [[7.372, 10.63, 3.815], [9.002, 7.732, 9.03], [7.139, 6.765, 6.703], [9.978, 4.668, 2.674], [4.797, 4.843, 3.908], [0.361, 10.341, 8.161], [4.758, 6.769, 1.387], [2.313, 6.84, 0.185], [5.755, 4.047, 9.84], [9.547, 6.429, 4.813], [7.2, 2.086, 1.201], [2.882, 4.746, 8.524], [0.61, 9.995, 0.722], [8.397, 4.783, 8.616], [9.941, 7.433, 1.406], [0.173, 3.175, 8.712]], "In": [[2.029, 1.629, 10.352], [1.228, 2.458, 3.222], [10.545, 9.313, 3.667], [1.733, 4.694, 5.695], [7.611, 9.394, 1.026], [7.604, 3.272, 4.297], [5.586, 8.005, 9.483], [4.039, 9.784, 0.973], [8.358, 9.47, 6.643], [2.513, 1.663, 6.732], [5.373, 0.958, 9.37], [5.383, 4.095, 6.994], [10.423, 1.058, 5.601], [0.609, 6.543, 7.876], [3.725, 7.545, 6.294], [7.254, 5.431, 1.254], [5.759, 8.051, 3.984], [5.167, 10.302, 6.58], [3.681, 3.78, 1.095], [7.999, 1.792, 7.671], [2.755, 10.134, 3.752], [1.862, 6.665, 3.121]], "O": [[1.254, 10.627, 6.599], [5.766, 2.444, 0.175], [2.565, 6.196, 7.113], [3.83, 7.755, 10.731], [6.866, 0.066, 7.901], [7.391, 4.739, 10.015], [5.986, 9.899, 10.54], [3.148, 3.409, 9.801], [3.537, 1.29, 4.775], [3.32, 3.671, 6.886], [0.895, 4.754, 3.284], [9.06, 10.375, 4.678], [4.446, 0.41, 2.616], [7.524, 0.581, 2.104], [1.941, 6.02, 9.513], [7.34, 3.511, 2.242], [8.571, 2.037, 0.098], [0.156, 3.297, 10.463], [10.013, 7.277, 3.315], [4.328, 8.229, 2.453], [3.075, 5.873, 1.549], [1.101, 4.34, 7.859], [4.462, 3.211, 3.128], [5.669, 6.891, 5.77], [0.996, 1.612, 8.466], [5.672, 6.019, 2.897], [5.908, 4.162, 5.059], [3.305, 5.639, 4.467], [3.605, 0.374, 10.251], [9.988, 9.321, 1.659], [0.2, 0.969, 0.741], [8.954, 4.91, 4.107], [7.365, 5.139, 7.233], [5.205, 5.03, 0.544], [0.865, 9.869, 9.765], [6.253, 1.422, 4.218], [8.423, 7.435, 5.714], [4.258, 1.036, 7.566], [4.751, 5.148, 8.687], [4.601, 8.669, 7.831], [6.699, 9.746, 5.323], [7.414, 7.855, 8.162], [4.101, 9.173, 5.086], [2.062, 9.885, 1.706], [6.371, 7.332, 0.631], [10.173, 8.568, 7.946], [1.607, 8.395, 4.217], [9.548, 0.291, 7.504], [0.169, 6.12, 5.832], [9.542, 6.089, 8.8], [2.361, 2.354, 1.583], [8.616, 2.173, 5.678], [10.068, 2.934, 2.208], [9.327, 5.718, 1.416], [1.066, 2.706, 5.331], [6.255, 2.835, 8.429], [8.888, 8.021, 10.725], [0.812, 0.463, 3.828], [9.261, 3.311, 8.247], [0.928, 7.33, 1.118], [7.306, 8.973, 3.009]], "Si": [[4.703, 1.63, 3.664], [10.048, 2.305, 0.661]]}}, "run_times": ["melt and quench on the learned potential PET-MAD-S 1.6 (with VASP's single points, to correct its pressure), 6 runs (101 atoms): 2,996 to 5,696 s each on 16 vCPUs (AMD EPYC, Intel Xeon).", "r²SCAN+rVV10 relaxation in VASP, 6 runs (101 atoms): 346 to 3,257 s each on 16 vCPUs (AMD EPYC, Intel Xeon).", "r²SCAN response to a field in VASP, 4 runs (101 atoms): 1,723 to 1,919 s each on 16 vCPUs (AMD EPYC).", "r²SCAN+rVV10 force constants in VASP, 4 runs (101 atoms): 924 to 1,236 s each on 16 vCPUs (AMD EPYC).", "r²SCAN+rVV10 elastic constants in VASP, 6 runs (101 atoms): 820 to 1,709 s each on 16 vCPUs (AMD EPYC, Intel Xeon).", "HSE06 levels in VASP, 4 runs (101 atoms): 230 to 309 s each on 16 vCPUs (AMD EPYC).", "r²SCAN optical spectrum in VASP, 4 runs (101 atoms): 1,351 to 1,667 s each on 16 vCPUs (AMD EPYC)."]}